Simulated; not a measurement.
{"formula": "RhPdAuSn", "space_group": "F-43m", "property": "Bader charges", "method": {"name": "r²SCAN, with Bader's analysis of the density", "program": "our DFT code", "known_error": "In our tests on over 100 crystals, our DFT code's and VASP's mean charges of an element differed by 0.01 e in the median, and by about 0.3 e at most, in perchlorates, where our DFT code's match a calculation with all the electrons."}, "notes": ["A Bader charge is not an oxidation state: in a salt it's usually smaller, and in an alloy it also counts how the atoms share the space.", "Our own script averages the atoms' charges, and gives any maximum of the density on a bond between two like atoms of a non-metal or metalloid to those atoms.", "Electrons between the atoms, as in an electride, count as an atom's unless the density has a maximum there.", "The values leave out spin–orbit coupling."], "values": {"mean_charges_e": {"Rh": -0.3, "Pd": -0.23, "Au": -0.29, "Sn": 0.83}, "mean_basin_volumes_Å3": {"Rh": 16.4, "Pd": 15.9, "Au": 17.7, "Sn": 15.7}}, "structure": {"cell": {"a": 6.406}, "sites": [["Rh", "4a", 0, 0, 0], ["Pd", "4b", 0.5, 0.5, 0.5], ["Au", "4c", 0.25, 0.25, 0.25], ["Sn", "4d", 0.75, 0.75, 0.75]], "relaxed_in": "r²SCAN", "starting_structure": "a calculated one from the Alexandria database"}, "ground_state": {"method": "r²SCAN", "program": "our DFT code", "energy_above_hull_meV_per_atom": 56, "magnetic_order": "none"}, "run_times": {"this_property": ["Our DFT code, r²SCAN single point with Bader charges (4 atoms, 15×15×15 k-mesh): 22 s on 4 vCPUs (Intel Xeon)."]}}